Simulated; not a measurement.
{"material": "amorphous La₀.₆B₀.₄O₁.₅ on monolayer WS₂", "family": "amorphous insulators on monolayer channels", "design": {"channel": "WS2", "host": "La", "guest": "B", "share": 0.4, "nitrogen": 0}, "what": "one periodic stack of amorphous La₀.₆B₀.₄O₁.₅ and monolayer WS₂, with two interfaces", "formula": "La28W12B18H8O73S24", "method": "A stack is periodic, with one perfect trigonal prismatic sheet of 12 formula units between the two faces of a film of the insulator. The film was melted and quenched alone by the learned potential PET-MAD, with every mass set to 25 u, and four hydrogens on each face, which extra anions balance (two H₂O in an oxide). Restraints kept it within 21 Å, the anions apart, and each hydrogen on an anion near its face. That potential, with D3's dispersion, laid the sheet on the film and set the stack's height. Then r²SCAN+rVV10 relaxed its atoms for up to about eight steps at Γ, and r²SCAN at one other k-point lined up the sheet and the film's middle by the potentials at their atoms. The insulator's edges are medians over 6 cells of the glass alone, which PET-MAD quenched and r²SCAN relaxed. They are from PBE0 with 1/ε∞ of exact exchange, in one snapshot of PET-MAD's zero-point and 300 K vibrations. The sheet is cut from the 2H crystal, as r²SCAN+rVV10 relaxes that. Its edges are the free sheet's in HSE06, each moved as spin–orbit coupling moves r²SCAN's. The code is our DFT code, but for the crystal, the spin–orbit shifts and the glass's ε∞, which are VASP's.", "check_against_measurements": {"summary": "This method failed its check, against 20 barriers for holes by photoemission on MoS₂ and WS₂ of one or more layers. A change of insulator was 1.31 eV off (root mean square), where 0.5 was allowed and predicting no change gives 1.28. The values were 1.0 eV off, and the worst, one each of TiO₂ and ZnO, 2.5 eV. Three changes of channel on silica were 0.95 eV off, against 0.57. Six conduction edges by internal photoemission were from 0.4 eV too low to 1.4 eV too high. These figures are from before hydrogen was tethered to the anions in the melt. The channel's gap, which the barrier for electrons subtracts, is unchecked, as are the density, the permittivity and the bonds.", "properties": {}}, "caveats": ["The barriers rest on the dipoles of the film's faces, which the potential and the assumed amount of hydrogen set, and the standard errors leave that out. The potential feels no long-range field, and nothing keeps a film unpolarised. So a stack's barriers are for the film's middle, between faces whose own can differ by 2 eV. An insulator that is grown on a sheet may meet it quite differently, and its screening of the sheet's gap isn't included.", "A stack has a gap if r²SCAN gives it over 0.3 eV at its one k-point. The others are averaged in, and the mean is unsound if they are the majority.", "By our own rule, a cell is partly crystallised if its cations' strongest Bragg peak is over half a perfect crystal's. Glassy ones have 0.15 to 0.4 of it, and some lie between.", "The hybrid's gaps of these glasses can miss those of real films by about 2 eV either way. Silica's is 9.9 eV against a measured 8.9 (Afanas'ev and Stesmans, 2000).", "The quick quench leaves defects in some films, such as molecules of water, or silicon with under four anions."], "this_stack": {"electron_barrier_ev": 3.226, "hole_barrier_ev": 1.09, "r2scan_gap_at_one_k_point_ev": 2.005}, "mean_of_all_stacks": {"electron_barrier_ev": 3.421, "hole_barrier_ev": 0.895, "percent_with_a_gap": 100.0}, "partly_crystallised": false, "strongest_bragg_peak_of_the_cations": 0.259, "closest_pair_across_without_hydrogen": {"atoms": "S–O", "angstrom": 2.86}, "hydrogens_on_no_anion": 0, "oxygens_with_two_or_more_hydrogens": 0, "quench_ps": 15.3, "structure_from_learned_potential": {"lattice_angstrom": [[10.97, 0.0, 0.0], [-5.485, 9.5, 0.0], [0.0, 0.0, 24.3]], "sites_fractional": [["W", 0.1755, 0.6577, 0.065], ["S", 0.8426, 0.3243, 0.001], ["S", 0.842, 0.3249, 0.1302], ["W", 0.3409, 0.9905, 0.0649], ["S", 0.0086, 0.6583, 0.0013], ["S", 0.0093, 0.6575, 0.1294], ["W", 0.1736, 0.1553, 0.0657], ["S", 0.8431, 0.823, 0.0043], ["S", 0.842, 0.8239, 0.131], ["W", 0.3421, 0.4923, 0.0647], ["S", 0.0073, 0.1558, 0.0019], ["S", 0.0093, 0.1589, 0.1304], ["W", 0.5087, 0.8237, 0.0649], ["S", 0.1744, 0.4902, 0.0005], ["S", 0.1762, 0.492, 0.1295], ["W", 0.5099, 0.3252, 0.0649], ["S", 0.1736, 0.99, 0.0011], ["S", 0.1768, 0.9913, 0.1303], ["W", 0.6745, 0.6563, 0.0663], ["S", 0.3399, 0.323, 0.0013], ["S", 0.3424, 0.3245, 0.1275], ["W", 0.8428, 0.9911, 0.0666], ["S", 0.5104, 0.658, 0.0008], ["S", 0.5074, 0.6572, 0.1297], ["W", 0.6762, 0.1587, 0.0653], ["S", 0.3424, 0.8242, 0.0005], ["S", 0.3433, 0.8252, 0.1287], ["W", 0.8417, 0.4907, 0.0654], ["S", 0.5085, 0.1576, 0.0015], ["S", 0.5079, 0.1578, 0.1287], ["W", 0.0103, 0.8246, 0.0666], ["S", 0.6761, 0.4916, 0.0007], ["S", 0.6748, 0.4901, 0.1299], ["W", 0.0085, 0.324, 0.0656], ["S", 0.6772, 0.9917, 0.0013], ["S", 0.6738, 0.9912, 0.1294], ["B", 0.2299, 0.1275, 0.6431], ["La", 0.9283, 0.2995, 0.4392], ["O", 0.0372, 0.9036, 0.4188], ["La", 0.372, 0.1911, 0.5211], ["La", 0.2507, 0.4406, 0.7082], ["O", 0.5473, 0.8218, 0.2485], ["O", 0.5092, 0.0138, 0.3469], ["O", 0.4967, 0.052, 0.5526], ["O", 0.0612, 0.2835, 0.7666], ["O", 0.0265, 0.8834, 0.8666], ["La", 0.2673, 0.9539, 0.3707], ["La", 0.891, 0.328, 0.7305], ["O", 0.6255, 0.2558, 0.2629], ["O", 0.182, 0.2197, 0.6566], ["O", 0.9169, 0.4631, 0.8341], ["B", 0.1, 0.5883, 0.366], ["O", 0.7471, 0.2944, 0.6453], ["O", 0.2227, 0.2651, 0.4741], ["O", 0.5745, 0.1212, 0.8785], ["O", 0.4722, 0.9826, 0.6929], ["La", 0.9432, 0.4981, 0.6051], ["La", 0.3305, 0.8004, 0.5279], ["O", 0.0973, 0.9048, 0.2989], ["O", 0.9906, 0.2501, 0.8827], ["La", 0.4848, 0.3245, 0.3127], ["La", 0.9566, 0.9951, 0.3385], ["O", 0.1209, 0.0821, 0.5383], ["O", 0.4894, 0.4926, 0.694], ["O", 0.5869, 0.5746, 0.2883], ["O", 0.3377, 0.6597, 0.6677], ["O", 0.8916, 0.7458, 0.7338], ["B", 0.86, 0.6096, 0.7068], ["O", 0.6601, 0.9453, 0.3908], ["B", 0.7101, 0.6176, 0.3153], ["O", 0.8116, 0.8903, 0.8987], ["B", 0.6251, 0.3087, 0.4442], ["O", 0.7493, 0.1866, 0.3689], ["La", 0.6515, 0.0044, 0.6374], ["La", 0.8689, 0.6333, 0.4102], ["O", 0.2221, 0.1755, 0.7818], ["B", 0.0884, 0.8791, 0.4676], ["La", 0.3928, 0.5131, 0.4434], ["B", 0.9178, 0.8854, 0.8823], ["O", 0.1414, 0.9872, 0.6548], ["La", 0.9943, 0.0427, 0.7322], ["O", 0.8013, 0.1186, 0.2622], ["O", 0.3202, 0.3617, 0.2512], ["O", 0.2738, 0.781, 0.2563], ["O", 0.2467, 0.9722, 0.7714], ["O", 0.7431, 0.5124, 0.3278], ["B", 0.162, 0.4847, 0.5126], ["O", 0.361, 0.1812, 0.6198], ["O", 0.5182, 0.4618, 0.5265], ["B", 0.6394, 0.054, 0.3685], ["O", 0.9608, 0.4791, 0.3749], ["O", 0.8138, 0.5982, 0.65], ["O", 0.655, 0.8054, 0.6754], ["La", 0.2411, 0.7986, 0.6817], ["O", 0.3276, 0.0756, 0.2696], ["O", 0.5283, 0.3227, 0.4147], ["La", 0.7308, 0.8991, 0.5012], ["La", 0.6545, 0.714, 0.7583], ["O", 0.7321, 0.1271, 0.5181], ["O", 0.7523, 0.6167, 0.8402], ["O", 0.4506, 0.2036, 0.7667], ["La", 0.2013, 0.3226, 0.8489], ["O", 0.4931, 0.781, 0.8048], ["La", 0.7862, 0.0815, 0.8599], ["O", 0.5402, 0.8285, 0.5652], ["O", 0.7949, 0.7484, 0.3383], ["O", 0.9931, 0.7753, 0.5011], ["O", 0.9941, 0.6021, 0.7099], ["O", 0.3166, 0.3975, 0.3609], ["O", 0.7603, 0.4038, 0.4571], ["O", 0.8084, 0.9518, 0.7881], ["La", 0.5685, 0.3313, 0.6783], ["O", 0.7513, 0.4848, 0.7421], ["La", 0.6478, 0.3583, 0.8312], ["O", 0.0556, 0.4059, 0.6517], ["O", 0.7145, 0.6824, 0.5534], ["O", 0.9681, 0.1142, 0.4777], ["La", 0.9512, 0.8266, 0.5932], ["O", 0.0613, 0.239, 0.3664], ["B", 0.6362, 0.5885, 0.5129], ["O", 0.1183, 0.0958, 0.2504], ["La", 0.0041, 0.2055, 0.5958], ["O", 0.7063, 0.1851, 0.7873], ["O", 0.017, 0.5937, 0.2503], ["O", 0.8481, 0.9667, 0.5823], ["B", 0.1854, 0.0237, 0.27], ["O", 0.2201, 0.1513, 0.3595], ["O", 0.5649, 0.1731, 0.4707], ["B", 0.1976, 0.2646, 0.3639], ["O", 0.028, 0.3965, 0.5339], ["La", 0.4748, 0.9881, 0.7868], ["B", 0.3525, 0.6813, 0.7998], ["O", 0.2839, 0.5507, 0.5426], ["La", 0.3773, 0.5969, 0.2859], ["O", 0.2352, 0.945, 0.4746], ["O", 0.1408, 0.7374, 0.594], ["O", 0.2565, 0.7257, 0.7884], ["O", 0.4414, 0.3461, 0.8732], ["O", 0.3139, 0.5412, 0.8023], ["La", 0.8493, 0.3585, 0.2894], ["B", 0.1015, 0.15, 0.4932], ["O", 0.8758, 0.1247, 0.6778], ["B", 0.6049, 0.1179, 0.5157], ["O", 0.1695, 0.5087, 0.4572], ["La", 0.5172, 0.0197, 0.2457], ["O", 0.4869, 0.6995, 0.3709], ["O", 0.4842, 0.803, 0.4548], ["B", 0.5356, 0.8127, 0.4027], ["O", 0.6584, 0.6401, 0.4597], ["B", 0.304, 0.1165, 0.7735], ["B", 0.1434, 0.6904, 0.255], ["La", 0.0163, 0.7042, 0.805], ["O", 0.1854, 0.5653, 0.3343], ["La", 0.5063, 0.6315, 0.6148], ["O", 0.1268, 0.7157, 0.3879], ["H", 0.8376, 0.1068, 0.2276], ["H", 0.3472, 0.3645, 0.2131], ["H", 0.1873, 0.199, 0.2466], ["H", 0.6395, 0.8324, 0.2514], ["H", 0.5253, 0.1011, 0.9132], ["H", 0.451, 0.3563, 0.9127], ["H", 0.9552, 0.4167, 0.8565], ["H", 0.7311, 0.6427, 0.8753]]}, "structure_after_r2scan": {"lattice_angstrom": [[10.97, 0.0, 0.0], [-5.485, 9.5, 0.0], [0.0, 0.0, 24.3]], "sites_fractional": [["W", 0.1354, 0.6025, 0.0649], ["S", 0.8047, 0.2695, 0.9995], ["S", 0.8028, 0.2695, 0.1291], ["W", 0.3006, 0.9342, 0.0643], ["S", 0.9694, 0.6027, 0.9996], ["S", 0.9678, 0.6017, 0.1288], ["W", 0.1339, 0.1007, 0.0646], ["S", 0.8012, 0.7674, 0.0008], ["S", 0.802, 0.7684, 0.1298], ["W", 0.3016, 0.4359, 0.0644], ["S", 0.9682, 0.1021, 0.0007], ["S", 0.9689, 0.102, 0.1297], ["W", 0.469, 0.7696, 0.0643], ["S", 0.1353, 0.4363, 0.0002], ["S", 0.1361, 0.4361, 0.1298], ["W", 0.4691, 0.27, 0.0638], ["S", 0.1339, 0.9343, 0.9997], ["S", 0.1349, 0.9345, 0.1294], ["W", 0.6354, 0.6016, 0.065], ["S", 0.2998, 0.2681, 0.9995], ["S", 0.3018, 0.2677, 0.1277], ["W", 0.8027, 0.9355, 0.0648], ["S", 0.4692, 0.6025, 1.0], ["S", 0.4684, 0.6028, 0.1292], ["W", 0.6367, 0.103, 0.0638], ["S", 0.3017, 0.7683, 0.9997], ["S", 0.3027, 0.7692, 0.1292], ["W", 0.8025, 0.4358, 0.0642], ["S", 0.4675, 0.1015, 0.0003], ["S", 0.4686, 0.1027, 0.1279], ["W", 0.9682, 0.7681, 0.0648], ["S", 0.6365, 0.4365, 0.9995], ["S", 0.6353, 0.4347, 0.1292], ["W", 0.9699, 0.2691, 0.0648], ["S", 0.6367, 0.9359, 0.9995], ["S", 0.6359, 0.9371, 0.1285], ["B", 0.2422, 0.1415, 0.6448], ["La", 0.9343, 0.3098, 0.4411], ["O", 0.0386, 0.9143, 0.4186], ["La", 0.3787, 0.2023, 0.5259], ["La", 0.2635, 0.4473, 0.7133], ["O", 0.5623, 0.8289, 0.2455], ["O", 0.513, 0.0222, 0.3505], ["O", 0.5029, 0.0681, 0.5467], ["O", 0.0315, 0.2614, 0.7857], ["O", 0.0364, 0.9287, 0.8487], ["La", 0.2672, 0.9692, 0.3727], ["La", 0.9081, 0.3463, 0.7312], ["O", 0.6352, 0.2545, 0.2629], ["O", 0.208, 0.2455, 0.6551], ["O", 0.9308, 0.4775, 0.8359], ["B", 0.098, 0.6035, 0.3641], ["O", 0.7645, 0.3081, 0.6462], ["O", 0.2331, 0.2739, 0.473], ["O", 0.6086, 0.151, 0.8797], ["O", 0.4865, 0.9909, 0.6965], ["La", 0.9634, 0.5158, 0.6067], ["La", 0.3385, 0.8148, 0.5268], ["O", 0.102, 0.9201, 0.2992], ["O", 0.0271, 0.2616, 0.901], ["La", 0.4968, 0.3364, 0.3105], ["La", 0.9574, 0.013, 0.3334], ["O", 0.1301, 0.1005, 0.5413], ["O", 0.4977, 0.5063, 0.695], ["O", 0.5989, 0.5841, 0.2846], ["O", 0.3449, 0.6654, 0.6752], ["O", 0.9037, 0.7647, 0.731], ["B", 0.873, 0.6269, 0.706], ["O", 0.6681, 0.9546, 0.3908], ["B", 0.7227, 0.6298, 0.3123], ["O", 0.8388, 0.9264, 0.9028], ["B", 0.6331, 0.3338, 0.4424], ["O", 0.7555, 0.1969, 0.3697], ["La", 0.6696, 0.0212, 0.6419], ["La", 0.8695, 0.6465, 0.4109], ["O", 0.2499, 0.218, 0.7747], ["B", 0.0886, 0.8927, 0.4684], ["La", 0.4041, 0.5202, 0.4442], ["B", 0.9298, 0.9227, 0.8723], ["O", 0.14, 0.0043, 0.6555], ["La", 0.0092, 0.0496, 0.7378], ["O", 0.8438, 0.1261, 0.2702], ["O", 0.3335, 0.3765, 0.247], ["O", 0.2857, 0.7829, 0.2589], ["O", 0.2646, 0.0067, 0.7676], ["O", 0.7596, 0.5267, 0.3236], ["B", 0.1735, 0.4971, 0.5125], ["O", 0.374, 0.1818, 0.6244], ["O", 0.5277, 0.4723, 0.5284], ["B", 0.6461, 0.0642, 0.3703], ["O", 0.9677, 0.4909, 0.3764], ["O", 0.8222, 0.6074, 0.6497], ["O", 0.6671, 0.8181, 0.6764], ["La", 0.2555, 0.8148, 0.6831], ["O", 0.3351, 0.0841, 0.2697], ["O", 0.5485, 0.3616, 0.4103], ["La", 0.7368, 0.914, 0.5028], ["La", 0.6606, 0.7271, 0.7589], ["O", 0.7311, 0.1379, 0.5062], ["O", 0.7736, 0.6402, 0.8435], ["O", 0.4741, 0.2323, 0.7667], ["La", 0.2186, 0.3374, 0.8534], ["O", 0.4915, 0.7899, 0.8031], ["La", 0.8299, 0.1289, 0.8533], ["O", 0.5449, 0.846, 0.5683], ["O", 0.8015, 0.7596, 0.3367], ["O", 0.9917, 0.7922, 0.5027], ["O", 0.0077, 0.6212, 0.7091], ["O", 0.3214, 0.4165, 0.3583], ["O", 0.7685, 0.421, 0.4579], ["O", 0.8151, 0.9552, 0.7925], ["La", 0.5886, 0.3526, 0.6778], ["O", 0.7692, 0.5067, 0.744], ["La", 0.666, 0.3797, 0.8307], ["O", 0.0737, 0.421, 0.6545], ["O", 0.7173, 0.6974, 0.5561], ["O", 0.9772, 0.1279, 0.479], ["La", 0.9521, 0.8395, 0.5962], ["O", 0.0692, 0.2523, 0.3669], ["B", 0.6427, 0.6021, 0.5154], ["O", 0.1317, 0.1096, 0.246], ["La", 0.0214, 0.221, 0.5985], ["O", 0.7161, 0.2044, 0.7833], ["O", 0.034, 0.5956, 0.2442], ["O", 0.8533, 0.9849, 0.5839], ["B", 0.193, 0.0356, 0.2694], ["O", 0.2338, 0.1716, 0.3569], ["O", 0.5625, 0.1953, 0.4662], ["B", 0.206, 0.2807, 0.3625], ["O", 0.0399, 0.4099, 0.5348], ["La", 0.4858, 0.0078, 0.7895], ["B", 0.3494, 0.6966, 0.8006], ["O", 0.2956, 0.563, 0.5424], ["La", 0.3923, 0.6092, 0.2858], ["O", 0.2353, 0.9578, 0.4757], ["O", 0.157, 0.7531, 0.5943], ["O", 0.2587, 0.7494, 0.7914], ["O", 0.4636, 0.379, 0.8745], ["O", 0.299, 0.5533, 0.8054], ["La", 0.8621, 0.3699, 0.2902], ["B", 0.1109, 0.1638, 0.4943], ["O", 0.898, 0.1393, 0.6818], ["B", 0.606, 0.1333, 0.5079], ["O", 0.1801, 0.5189, 0.4568], ["La", 0.5112, 0.0157, 0.2511], ["O", 0.4906, 0.7104, 0.37], ["O", 0.4932, 0.8105, 0.4554], ["B", 0.5438, 0.8225, 0.403], ["O", 0.6662, 0.6544, 0.462], ["B", 0.3266, 0.1511, 0.7698], ["B", 0.1585, 0.6684, 0.2681], ["La", 0.021, 0.7198, 0.8041], ["O", 0.1685, 0.5884, 0.3192], ["La", 0.5085, 0.6457, 0.6161], ["O", 0.1362, 0.7273, 0.3898], ["H", 0.8721, 0.1158, 0.2336], ["H", 0.3701, 0.3866, 0.2102], ["H", 0.2023, 0.2128, 0.2426], ["H", 0.6542, 0.8376, 0.2465], ["H", 0.5594, 0.1284, 0.9145], ["H", 0.4926, 0.4236, 0.91], ["H", 0.9845, 0.4527, 0.8604], ["H", 0.7533, 0.6721, 0.8775]]}, "definitions": "The barrier for holes is the channel's valence edge less the insulator's, and that for electrons is the insulator's conduction edge less the channel's. By our own rule, the glass's valence edge passes over one filled level for every 20 anions, which in oxides usually puts it 0.2 to 0.7 eV under the highest, and with nitrogen can put it further. Its conduction edge passes over up to as many empty levels that are spread over fewer than ten atoms.", "run_times": ["r²SCAN and HSE06 on the channel in our DFT code, 2 runs (3 to 12 atoms): 22 to 28 s each on 16 vCPUs (AMD EPYC, Intel Xeon).", "melt, quench and vibrations of the glass with PET-MAD, 6 runs (100 atoms): 2,052 to 2,520 s each on 4 vCPUs (AMD EPYC).", "r²SCAN relaxation of the glass in our DFT code, 6 runs (100 atoms): 241 to 827 s each on 16 vCPUs (AMD EPYC).", "levels of the glass in our DFT code, once with HSE06 and twice with dielectric-dependent PBE0, 6 runs (100 atoms): 228 to 467 s each on 16 vCPUs (AMD EPYC).", "melt and quench of the film with PET-MAD, 16 runs (127 atoms): 1,413 to 3,578 s each on 4 vCPUs (AMD EPYC).", "relaxation of the sheet on the film with PET-MAD and D3, 16 runs (163 atoms): 256 to 746 s each on 4 vCPUs (AMD EPYC, Intel Xeon).", "r²SCAN+rVV10 relaxation of the stack in our DFT code, 16 runs (163 atoms): 65 to 200 s each on 16 vCPUs (AMD EPYC)."]}